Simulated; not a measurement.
{"material": "amorphous SiO₂/largely crystalline HfO₂ with an oxide layer of 75% Nb and 25% Al", "family": "dipole layers between amorphous silica and largely crystalline hafnia", "design": {"dopant": "Nb", "codopant": "Al", "share": 25}, "added_cations_1e14_per_cm2": {"Al": 1.81, "Nb": 5.44}, "method": "Learned potentials made this structure. NEP89 quenched the two films, and PET-MAD relaxed them, and then, with every mass set to 25 u, melted the middle of the stack at 5000 K, held it at 3200 K for 4.5 ps, cooled it to 1400 K in 9 ps and then to 100 K, and relaxed it. r²SCAN at 500 eV (PAW, Γ point, dipole correction) then relaxed it for up to 12 steps, towards 0.12 eV/Å. Atoms tagged 0 stayed where the potentials put them, and those tagged 2 moved as one body. The undoped stacks' and crystalline oxides' values were calculated beforehand in the DFT code, with the same PAW files. A threshold shift is the vacuum step of a blank, which is the same stack with a layer of HfO₂, less this stack's.", "check_against_measurements": "This method missed its check: for six elements, differences between mean shifts were 0.32 V off, where 0.25 was allowed and predicting no change gives 0.44. That supports a large change's direction, and not its size. The other quantities are unchecked. Measured with Al alone, in other stacks: +40 mV for each 10¹⁴/cm² (Suarez-Segovia et al., IEEE Electron Device Letters), and +0.12 V for 0.56 nm of its oxide (Zheng et al., IEEE Transactions on Electron Devices, 2022). No measured shift was compared for Nb.", "limits": "There is no silicon channel, gate metal or fixed charge, and the layer was put at the interface by hand. The potentials have no explicit long-range electrostatics. PET-MAD's energies favour large dipoles more than r²SCAN's do, so it probably exaggerates differences between layers. The slab's free faces can set its gap. The melt's height is fixed by an assumed volume for each oxide, which the added thickness mostly repeats.", "note": "This is one small glass. Its step scatters from glass to glass by 0.6 to 1.2 V, depending on the layer, so only the mean of many is a prediction. A state's shares are as the DFT code divides it among the atoms, and another division would give other shares.", "zero_of_the_shifts": "The blank only adds HfO₂ to HfO₂, which should shift nothing, yet its vacuum step lies 0.26 ± 0.05 V from that of the stack with no layer, for an unknown cause. So the zero of these shifts is unsure by about that much, and those from the blank were mostly more negative than the measured ones. This layer's mean shift is negative from the blank and positive from the stack with no layer, so the calculation doesn't show which way it moves a threshold.", "threshold_shift_of_all_cells_V": {"mean": -0.023, "standard_error": 0.067, "cells": 127, "mean_from_the_stack_with_no_layer": 0.238}, "r2SCAN": {"vacuum_step_hafnia_less_silica_eV": -0.145, "slab_gap_eV": 2.825, "highest_filled_state_shares": {"O": 0.94, "Si": 0.0, "Hf": 0.05, "Nb": 0.0, "Al": 0.0}, "lowest_empty_state_shares": {"O": 0.29, "Si": 0.0, "Hf": 0.03, "Nb": 0.68, "Al": 0.0}, "threshold_shift_V": -0.871, "largest_force_left_eV_per_angstrom": 0.099, "dopants": {"Al": {"effective_coordination_number": 3.93, "oxygen_bond_angstrom": 1.761, "share_of_its_oxygens_on_Si": 0.0, "share_of_its_oxygens_on_Hf": 0.57}, "Nb": {"effective_coordination_number": 4.98, "oxygen_bond_angstrom": 1.94, "share_of_its_oxygens_on_Si": 0.08, "share_of_its_oxygens_on_Hf": 0.62}}, "Si_O_Si_bridges": 47, "oxygens_on_one_Si": 2, "O_O_bonds": 0}, "structure_from_the_learned_potentials": {"cell_angstrom": [10.5, 10.5, 30.0], "elements": "O Si O O O Si Si Si Si O O Si O O O O Si O O O O O O Si O Si O O O O O Si O O O O Si O O Si O O Si O Si Si O O O Si Si Si Si O Si Si O Si O O O Si Si O O O O O O O O O O Hf O O O Hf Hf Hf O O O Hf O O O O Hf Hf Hf Hf O Hf Hf O O O O O Hf Hf O O O Hf Hf Hf O O O O O O O Hf O O O O O O O Hf O O Hf Hf Hf O O Hf O O O O Hf O O O O O O Hf O O O O Nb O O Al O Nb Nb Nb O O Al Nb O Nb O O O O O O O O", "tags": "10011101111111000001100011010111011110101011100001010001110100000111000122221112212121111111212211222121222122221112111221121212211122112211221211111111111111111111111111", "positions_angstrom": [[4.692, 10.016, 12.244], [4.524, 10.298, 6.104], [1.972, 4.996, 6.65], [3.229, 10.431, 10.14], [4.584, 5.994, 10.497], [3.864, 2.878, 12.354], [3.104, 3.962, 7.221], [9.861, 6.391, 12.441], [5.814, 9.169, 11.452], [0.802, 8.584, 10.525], [8.451, 6.151, 13.23], [0.568, 9.077, 12.054], [3.024, 1.506, 12.339], [7.248, 3.443, 10.939], [4.598, 0.019, 7.742], [3.506, 0.895, 5.441], [0.924, 6.164, 7.116], [7.426, 4.479, 6.498], [9.435, 8.549, 8.814], [0.365, 5.161, 12.848], [7.318, 9.633, 11.751], [1.912, 10.171, 7.046], [0.801, 6.593, 8.685], [9.848, 1.529, 6.449], [0.048, 7.796, 12.921], [7.205, 5.288, 13.835], [3.828, 8.836, 5.88], [7.997, 1.512, 12.38], [4.62, 3.964, 6.554], [2.24, 5.379, 11.157], [3.988, 3.438, 10.849], [10.41, 7.53, 9.674], [3.237, 8.404, 8.399], [5.421, 2.534, 12.768], [6.006, 5.29, 12.715], [9.233, 4.401, 15.577], [3.218, 0.009, 11.777], [7.57, 10.186, 7.698], [7.64, 3.649, 13.665], [2.565, 8.672, 6.925], [9.912, 10.212, 12.2], [9.697, 3.078, 6.855], [6.979, 2.775, 12.384], [5.801, 7.688, 12.042], [5.878, 6.24, 11.4], [2.15, 1.126, 6.324], [9.974, 0.565, 7.762], [9.91, 5.659, 6.732], [6.497, 2.114, 7.085], [3.488, 4.85, 10.244], [7.138, 0.727, 6.514], [8.504, 0.198, 11.574], [8.919, 4.444, 7.204], [8.658, 4.427, 8.822], [4.135, 9.626, 9.027], [7.316, 4.511, 9.719], [5.453, 9.146, 9.86], [2.014, 5.245, 12.784], [6.092, 4.233, 8.7], [2.02, 9.651, 12.471], [2.488, 2.455, 7.22], [8.942, 10.105, 8.58], [6.124, 3.7, 7.156], [1.508, 7.546, 6.442], [8.492, 1.073, 5.669], [7.129, 5.965, 10.406], [8.715, 0.387, 9.986], [9.7, 6.58, 10.814], [3.309, 4.565, 8.686], [6.03, 0.002, 5.568], [0.724, 1.404, 5.592], [10.189, 1.399, 15.262], [3.648, 2.723, 22.741], [5.398, 3.839, 23.022], [0.151, 5.249, 22.54], [5.392, 5.21, 24.491], [0.052, 1.239, 18.273], [7.115, 0.118, 20.394], [7.004, 5.166, 20.44], [7.151, 1.256, 24.132], [7.149, 10.5, 22.55], [8.84, 1.323, 20.322], [1.897, 10.46, 24.504], [5.285, 2.811, 19.034], [7.146, 7.973, 22.732], [3.517, 7.249, 19.867], [1.949, 1.074, 20.293], [3.487, 5.724, 16.357], [1.65, 7.817, 19.244], [3.777, 0.16, 20.376], [0.234, 5.084, 20.263], [0.147, 10.437, 16.673], [3.636, 5.25, 22.54], [9.121, 2.881, 18.975], [8.902, 3.838, 23.025], [8.895, 5.213, 24.492], [8.935, 7.162, 17.086], [5.312, 3.964, 20.895], [8.904, 10.46, 24.502], [5.399, 10.461, 24.505], [5.396, 9.091, 23.032], [2.009, 2.237, 18.463], [3.645, 10.499, 22.548], [1.966, 4.548, 21.089], [0.151, 2.723, 22.743], [3.642, 6.501, 24.126], [1.899, 3.84, 23.028], [0.106, 0.132, 20.309], [0.15, 0.001, 22.544], [0.144, 7.975, 22.736], [5.402, 2.403, 24.551], [1.891, 7.654, 24.555], [8.908, 4.274, 20.869], [5.482, 6.542, 20.985], [5.408, 1.329, 20.623], [3.65, 1.254, 24.132], [7.237, 1.388, 15.168], [5.415, 3.738, 17.082], [1.828, 5.737, 18.848], [1.901, 2.403, 24.559], [5.396, 7.651, 24.554], [5.434, 9.255, 20.901], [3.424, 3.657, 19.105], [7.143, 6.504, 24.121], [5.39, 7.476, 17.456], [7.141, 5.249, 22.536], [3.702, 5.285, 20.391], [8.896, 9.091, 23.028], [0.15, 1.252, 24.132], [8.438, 2.319, 17.091], [7.473, 6.884, 19.547], [8.808, 8.157, 18.732], [7.152, 2.724, 22.738], [8.892, 7.653, 24.552], [5.406, 10.248, 16.412], [0.518, 3.174, 19.632], [1.894, 9.091, 23.029], [3.644, 7.974, 22.741], [9.653, 4.779, 18.311], [5.344, 5.536, 18.821], [1.895, 5.211, 24.502], [8.9, 2.404, 24.558], [8.911, 9.348, 20.775], [0.144, 6.505, 24.125], [7.192, 3.6, 19.169], [2.373, 6.498, 13.766], [2.963, 3.958, 13.209], [1.77, 9.146, 20.814], [3.667, 9.67, 16.996], [2.18, 0.342, 16.875], [10.33, 7.06, 19.808], [2.044, 5.058, 17.208], [6.664, 1.207, 18.484], [5.296, 5.567, 16.808], [8.788, 2.612, 15.306], [7.08, 0.48, 16.831], [4.084, 9.314, 18.825], [3.494, 8.693, 15.312], [9.692, 5.643, 16.789], [1.981, 7.548, 15.391], [3.894, 1.269, 18.515], [5.482, 7.702, 19.423], [6.581, 5.652, 15.268], [6.982, 9.217, 18.877], [0.7, 8.859, 15.399], [2.35, 8.119, 17.351], [0.186, 9.297, 18.594], [0.887, 6.08, 16.27], [8.642, 9.933, 16.93], [1.686, 3.413, 16.949]]}, "structure_after_r2SCAN": {"cell_angstrom": [10.5, 10.5, 30.0], "elements": "O Si O O O Si Si Si Si O O Si O O O O Si O O O O O O Si O Si O O O O O Si O O O O Si O O Si O O Si O Si Si O O O Si Si Si Si O Si Si O Si O O O Si Si O O O O O O O O O O Hf O O O Hf Hf Hf O O O Hf O O O O Hf Hf Hf Hf O Hf Hf O O O O O Hf Hf O O O Hf Hf Hf O O O O O O O Hf O O O O O O O Hf O O Hf Hf Hf O O Hf O O O O Hf O O O O O O Hf O O O O Nb O O Al O Nb Nb Nb O O Al Nb O Nb O O O O O O O O", "tags": "10011101111111000001100011010111011110101011100001010001110100000111000122221112212121111111212211222121222122221112111221121212211122112211221211111111111111111111111111", "positions_angstrom": [[4.766, 10.022, 12.211], [4.524, 10.298, 6.104], [1.972, 4.996, 6.65], [3.263, 10.467, 10.126], [4.657, 5.935, 10.538], [3.997, 2.86, 12.348], [3.104, 3.962, 7.221], [10.039, 6.39, 12.404], [5.86, 9.141, 11.426], [0.861, 8.616, 10.48], [8.623, 6.134, 13.127], [0.659, 9.083, 12.025], [3.126, 1.512, 12.343], [7.282, 3.408, 10.906], [4.598, 0.019, 7.742], [3.506, 0.895, 5.441], [0.924, 6.164, 7.116], [7.426, 4.479, 6.498], [9.435, 8.549, 8.814], [0.542, 5.18, 12.843], [7.377, 9.58, 11.688], [1.912, 10.171, 7.046], [0.801, 6.593, 8.685], [9.848, 1.529, 6.449], [0.188, 7.797, 12.886], [7.45, 5.226, 13.746], [3.828, 8.836, 5.88], [8.078, 1.471, 12.32], [4.62, 3.964, 6.554], [2.3, 5.282, 11.084], [4.118, 3.381, 10.821], [10.448, 7.558, 9.663], [3.237, 8.404, 8.399], [5.543, 2.521, 12.785], [6.158, 5.269, 12.734], [9.687, 4.273, 15.381], [3.295, 0.027, 11.764], [7.57, 10.186, 7.698], [7.86, 3.61, 13.569], [2.565, 8.672, 6.925], [9.971, 10.182, 12.169], [9.697, 3.078, 6.855], [7.093, 2.745, 12.368], [5.834, 7.67, 12.036], [5.952, 6.215, 11.43], [2.15, 1.126, 6.324], [9.974, 0.565, 7.762], [9.91, 5.659, 6.732], [6.497, 2.114, 7.085], [3.582, 4.786, 10.231], [7.138, 0.727, 6.514], [8.561, 0.15, 11.547], [8.919, 4.444, 7.204], [8.658, 4.427, 8.822], [4.135, 9.626, 9.027], [7.325, 4.5, 9.718], [5.454, 9.118, 9.841], [2.18, 5.232, 12.715], [6.092, 4.233, 8.7], [2.097, 9.672, 12.441], [2.488, 2.455, 7.22], [8.942, 10.105, 8.58], [6.124, 3.7, 7.156], [1.508, 7.546, 6.442], [8.492, 1.073, 5.669], [7.182, 5.957, 10.403], [8.747, 0.393, 9.97], [9.799, 6.579, 10.795], [3.309, 4.565, 8.686], [6.03, 0.002, 5.568], [0.724, 1.404, 5.592], [10.696, 1.297, 15.012], [4.266, 2.549, 22.527], [6.016, 3.666, 22.809], [0.769, 5.076, 22.327], [6.009, 5.037, 24.278], [0.638, 1.101, 18.078], [7.724, -0.033, 20.195], [7.611, 5.011, 20.232], [7.768, 1.083, 23.918], [7.766, 10.326, 22.336], [9.441, 1.16, 20.113], [2.514, 10.287, 24.29], [5.889, 2.652, 18.82], [7.763, 7.8, 22.519], [4.113, 7.072, 19.673], [2.548, 0.919, 20.064], [3.965, 5.634, 16.146], [2.247, 7.668, 19.052], [4.361, 0.007, 20.187], [0.84, 4.926, 20.061], [0.69, 10.376, 16.451], [4.254, 5.077, 22.327], [9.716, 2.729, 18.768], [9.519, 3.665, 22.812], [9.512, 5.039, 24.279], [9.466, 7.01, 16.89], [5.938, 3.793, 20.685], [9.521, 10.287, 24.288], [6.016, 10.288, 24.292], [6.013, 8.918, 22.819], [2.613, 2.088, 18.239], [4.263, 10.325, 22.335], [2.566, 4.393, 20.876], [0.768, 2.55, 22.529], [4.259, 6.328, 23.912], [2.516, 3.667, 22.815], [0.706, -0.027, 20.104], [0.767, -0.173, 22.331], [0.762, 7.801, 22.522], [6.02, 2.23, 24.338], [2.508, 7.48, 24.342], [9.511, 4.107, 20.643], [6.088, 6.378, 20.806], [6.0, 1.163, 20.412], [4.267, 1.08, 23.918], [7.725, 1.264, 15.022], [5.888, 3.58, 16.874], [2.412, 5.588, 18.631], [2.518, 2.229, 24.345], [6.014, 7.477, 24.34], [6.044, 9.09, 20.685], [4.018, 3.446, 18.957], [7.761, 6.33, 23.908], [5.886, 7.329, 17.312], [7.758, 5.076, 22.323], [4.313, 5.108, 20.206], [9.514, 8.918, 22.815], [0.768, 1.078, 23.919], [9.042, 2.132, 16.894], [8.034, 6.738, 19.325], [9.405, 8.004, 18.535], [7.77, 2.551, 22.524], [9.509, 7.48, 24.339], [5.997, 10.039, 16.225], [1.12, 3.022, 19.417], [2.512, 8.918, 22.815], [4.261, 7.8, 22.528], [10.24, 4.613, 18.088], [5.911, 5.349, 18.648], [2.512, 5.038, 24.289], [9.517, 2.23, 24.345], [9.51, 9.183, 20.558], [0.762, 6.332, 23.912], [7.781, 3.458, 18.928], [2.678, 6.526, 13.544], [3.111, 3.956, 13.176], [2.393, 8.995, 20.604], [4.238, 9.602, 16.845], [2.729, 0.247, 16.653], [10.923, 6.905, 19.604], [2.542, 4.936, 16.985], [7.27, 1.057, 18.291], [5.748, 5.421, 16.682], [9.27, 2.482, 15.109], [7.657, 0.291, 16.66], [4.653, 9.161, 18.652], [4.013, 8.637, 15.129], [10.213, 5.498, 16.582], [2.519, 7.487, 15.251], [4.499, 1.073, 18.249], [6.066, 7.557, 19.251], [7.02, 5.616, 15.217], [7.583, 9.087, 18.657], [1.213, 8.752, 15.249], [2.937, 8.026, 17.181], [0.778, 9.154, 18.387], [1.393, 5.968, 16.079], [9.229, 9.77, 16.708], [2.282, 3.275, 16.733]]}, "run_times": ["melt and quench of 2 cells with the learned potential PET-MAD, 64 runs (170 atoms): 2,141 to 6,332 s each on 4 vCPUs (AMD EPYC, Intel Xeon).", "r²SCAN relaxation, 128 runs (170 atoms): 119 to 1,205 s each on 16 vCPUs (AMD EPYC, Intel Xeon).", "HSE06 single point, 4 runs (170 atoms): 407 to 812 s each on 16 vCPUs (AMD EPYC)."]}